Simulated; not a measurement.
{"formula": "Cs4NdAc3S8", "space_group": "R-3m", "property": "refractive index and optical absorption", "method": {"name": "r²SCAN+rVV10 by independent particles, moved to HSE06's gap, without excitons, local fields, phonons or spin–orbit coupling", "program": "our DFT code", "known_error": "We have no test with 4f electrons held in the core, and in our tests on 54 other crystals with direct gaps over 1.2 eV, it missed the refractive index measured below the gap by 3% on average."}, "notes": ["The 4f electrons of Nd are held in the core, so every transition from or to them is missing, and the real crystal can absorb light below these onsets.", "Spin–orbit coupling, which is left out, narrows the band gap by an estimated 0.10 eV, and may move the onsets by as much.", "The onsets share the error of HSE06's gap. In our tests on six semiconductors with 4f electrons in the core, HSE06's gap was narrower than the measured one, mostly an edge of absorption, by 0.35 eV on average and by up to 0.6.", "The remaining notes are on the crystal's structure and ground state.", "Nd is calculated as trivalent, with its 4f electrons held in the core, so their moment and levels are left out. Its PAW file is pslibrary's, regenerated with an added f projector that was set by agreement with VASP.", "The gap in r²SCAN+rVV10 is usually too narrow, but the 4f levels that are left out, above all Pr's and Tb's, can really lie inside a wide gap, and make the real one narrower still.", "The ground state's values with spin–orbit coupling are our DFT code's without it, plus the changes that VASP finds in r²SCAN, since our DFT code can't add it with our PAW files that hold 4f electrons in the core."], "values": {"refractive_index_at_long_wavelengths": 2.1, "electronic_permittivity": 4.4, "refractive_index_at_589_nm": 2.19, "refractive_index_at_589_nm_by_polarisation": {"across c": 2.21, "along c": 2.13}, "birefringence_at_long_wavelengths": 0.068, "birefringence_at_589_nm": 0.085, "abbe_number": 16, "onset_of_direct_absorption_at_1_per_μm_eV": 3.49, "onset_above_band_gap_eV": 0.09, "onset_of_direct_absorption_at_10_per_μm_eV": 3.79, "direct_absorption_at_589_nm_per_μm": 0, "efficiency_of_an_ideal_solar_cell_0.5_μm_thick_by_direct_absorption_percent": 1.3}, "structure": {"cell": {"a": 8.787, "c": 24.176}, "sites": [["Cs", "3a", 0, 0, 0], ["Cs", "9e", 0.5, 0, 0], ["Nd", "3b", 0, 0, 0.5], ["Ac", "9d", 0.5, 0, 0.5], ["S", "6c", 0, 0, 0.2321], ["S", "18h", 0.1614, 0.8386, 0.5639]], "relaxed_in": "r²SCAN+rVV10", "starting_structure": "a calculated one from the Alexandria database"}, "ground_state": {"method": "r²SCAN+rVV10", "program": "our DFT code", "energy_above_hull_meV_per_atom": 8, "magnetic_order_without_4f_moments": "none"}, "notes_on_the_results": {"notes": ["Every transition is moved up by 0.60 eV, which makes the least direct gap 3.40 eV, as in HSE06. That is also its band gap. The calculated cell is nearly 4 copies of a smaller one, whose bands it folds together, so the least direct gap here may be an indirect gap of that smaller cell.", "The transition across r²SCAN+rVV10's least direct gap, at Γ in this cell's folded zone, is weak: its Kane energy 2|p|²/m is 0.07 eV, as a mean over polarisations (0.10 across c and 0.00 along c). Several states lie at each end, and the Kane energy is summed over those at one end. The first transition at that point whose mean Kane energy is 1 eV or more lies 0.08 eV higher.", "The polarisations' onsets lie close together: their spread, from where one reaches 1 per μm to where all do, is 0.02 eV.", "Up to 10 eV, the mean ε₂, smoothed by 0.1 eV, has peaks of 3.7 at 5.2 eV and 7.0 at 7.1 eV."]}, "run_times": {"this_property": ["Our DFT code, HSE06 single point with band energies (16 atoms, 25 k-points, bands at 4 k-points): 5.7 min on 32 vCPUs (Intel Xeon).", "Our DFT code, r²SCAN+rVV10 single point with independent-particle optics, 2 runs (16 atoms, 50 k-points): 1.8 min (1 k-point for the optics, 79 empty bands) and 25 min (134 empty bands, k·p interpolation between the k-points) on 4 vCPUs (Intel Xeon).", "Together these used 4.8 vCPU-hours."]}}